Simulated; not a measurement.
{"formula": "RbTlO2", "space_group": "R-3m", "property": "orbital make-up of the electronic states", "method": {"name": "r²SCAN, with Löwdin's projections of the states", "program": "our DFT code", "known_error": "In our tests on 61 crystals, our DFT code and VASP agreed within 0.05 eV on a centre and 1 point on a share nine times in ten, but another choice of orbitals often changes a share by 10 to 60% of itself, and typically moves a centre by 0.1 eV, or by 0.3 for an early metal's d and 0.7 for a metal's p."}, "notes": ["Our DFT code projects the states on free atoms' orbitals, made orthogonal by Löwdin's method, and our own script averages over energy, so counts and shares are approximate.", "A shell's centre is the mean energy of the middle 80% of its filled states, over all its element's atoms, and its marks are the means around their 10% and 90% points. Its count includes its share of the bonds, so a formally empty shell has one too.", "What a shell has below the lowest energy that is counted, as in the 2s bands of N, O and F, is left out, so its count can be short.", "Energies are from the valence-band top, and states are counted down to −12 eV, or −17 for Rb 4p and Tl 6s. A shell may have gaps between its marks, so its centre is a mean and needn't be a level. Weight in a distant band can pull a mark far out, and the centre too.", "The shares of the highest filled and the lowest empty state are means over any states that are degenerate with them. Those within 0.3 eV can differ, since a flatter band nearby can outweigh that state.", "These states are calculated without spin–orbit coupling, which would split Rb 4p and Tl 6p.", "The remaining notes are on the crystal's structure and ground state.", "The gap in r²SCAN is typically 20 to 30% too narrow, by our tests."], "caution": "Some of these results are doubtful; see the notes after them.", "values": {"filled_shells": {"Rb 4p": {"electrons_per_atom": 5.9, "centre_eV": -9.91, "lower_mark_eV": -10.7, "upper_mark_eV": -9.4}, "Tl 6s": {"electrons_per_atom": 0.8, "centre_eV": -4.68, "lower_mark_eV": -4.9, "upper_mark_eV": -4.2}, "Tl 6p": {"electrons_per_atom": 0.8, "centre_eV": -2.2, "lower_mark_eV": -5.5, "upper_mark_eV": -1.1}, "O 2p": {"electrons_per_atom": 5.0, "centre_eV": -1.39, "lower_mark_eV": -4.4, "upper_mark_eV": -0.2}}, "shares_within_0.3_eV_of_the_valence_band_top_percent": {"O 2p": 92, "Tl 6p": 1, "the rest": 7}, "shares_within_0.3_eV_of_the_conduction_band_bottom_percent": {"O 2p": 34, "Tl 6s": 18, "the rest": 47}, "shares_of_the_highest_filled_state_percent": {"O 2p": 93, "the rest": 7}, "shares_of_the_lowest_empty_state_percent": {"O 2p": 30, "Tl 6s": 17, "the rest": 53}}, "structure": {"cell": {"a": 3.484, "c": 19.192}, "sites": [["Rb", "3a", 0, 0, 0], ["Tl", "3b", 0, 0, 0.5], ["O", "6c", 0, 0, 0.2281]], "relaxed_in": "r²SCAN", "starting_structure": "a calculated one from the Materials Project"}, "ground_state": {"method": "r²SCAN", "program": "our DFT code", "energy_above_hull_meV_per_atom": 0, "magnetic_order": "none"}, "notes_on_the_results": {"notes": ["The highest energy at which Rb 4p holds most of the states is −10.13 eV, with no empty range between that and the next filled states.", "The rest of the states lies in shells that aren't named, such as most elements' outer s, or in no orbital, as between the atoms. At the conduction-band bottom it is so large that the named shells are a poor description. Most metals' empty p shells aren't projected on, so their neighbours' counts and shares take in part of that weight."]}, "run_times": {"this_property": ["Our DFT code, r²SCAN single point with density of states (4 atoms, 9×9×9 k-mesh, 19×19×19 k-mesh for the density of states): 20 s on 4 vCPUs (AMD EPYC)."]}}